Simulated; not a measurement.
{"formula": "RbCoNpSe3", "space_group": "P2_1/m", "property": "Bader charges", "method": {"name": "r²SCAN+rVV10, with Bader's analysis of the density", "program": "our DFT code", "known_error": "In our tests on over 100 crystals, our DFT code's and VASP's mean charges of an element differed by 0.01 e in the median, and by about 0.3 e at most, in perchlorates, where our DFT code's match a calculation with all the electrons."}, "notes": ["Sites are numbered by element in the order of the structure's list, and are given only where an element's atoms differ by 0.05 e or more.", "A Bader charge is not an oxidation state: in a salt it's usually smaller, and in an alloy it also counts how the atoms share the space.", "Our own script averages the atoms' charges, and gives any maximum of the density on a bond between two like atoms of a non-metal or metalloid to those atoms.", "The values leave out spin–orbit coupling.", "The remaining notes are on the crystal's structure and ground state.", "A partly filled 5f shell has several states in r²SCAN, and a calculation can end in one that is up to 0.1 eV per atom above the lowest, with another gap and another ranking of the magnetic orders.", "The ground state's moments on neptunium are the spins alone, without the orbital moments that spin–orbit coupling brings. The real moments on neptunium, and their order, may be quite different, or they may vanish.", "r²SCAN puts the filled 5f levels of neptunium too high and the empty ones too low, which can close a gap, and then makes its magnetic order unreliable.", "Without a U, r²SCAN+rVV10 can turn an insulating sulfide or selenide with moments into a metal, as r²SCAN did GaV₄S₈ in our tests, though most such metals had no gap in HSE06 either.", "r²SCAN+rVV10 can give a metal moments that are too large, or that the real one lacks, and can choose the wrong order.", "r²SCAN puts the magnetic metals Cr, Fe and Co too low in energy beside many of their compounds, so this crystal's energy above the hull may be too high."], "caution": "Some of these results are doubtful; see the notes after them.", "structure": {"cell": {"a": 9.317, "b": 4.127, "c": 9.597, "beta": 109.35}, "sites": [["Rb", "2e", 0.2041, 0.25, 0.2352], ["Co", "2e", 0.0834, 0.25, 0.582], ["Np", "2e", 0.6805, 0.25, 0.1584], ["Se", "2e", 0.1129, 0.25, 0.8495], ["Se", "2e", 0.5349, 0.25, 0.8399], ["Se", "2e", 0.8032, 0.25, 0.4745]], "relaxed_in": "r²SCAN+rVV10", "starting_structure": "a calculated one from the Alexandria database"}, "values": {"mean_charges_e": null}, "ground_state": {"method": "r²SCAN+rVV10", "program": "our DFT code", "energy_above_hull_meV_per_atom": 31, "magnetic_order": "ferrimagnetic", "kind_of_order_is_decided_in_this_method": false}, "notes_on_the_results": {"notes": ["A run for this analysis departs from the ground state's: a moment differs by 0.22 μB. So one of the two isn't converged, or they are in different states. For that reason its figures, which follow, don't count as the crystal's values.", "Bader charges, in e, as each element's mean: Rb +0.81, Co +0.60, Np +1.82 and Se −1.08.", "Where an element's atoms differ, their charges by site are: Se1 −1.11, Se2 −1.17 and Se3 −0.95.", "The atoms' regions have mean volumes, in Å³, of: Rb 27.8, Co 13.9, Np 20.7 and Se 35.2. They leave out 3% of the cell, where the density is under 0.001 electrons per bohr³.", "The remaining notes are on the crystal's structure and ground state.", "In its magnetic order, a distortion shifts atoms by up to 0.09 Å, which is averaged out in the structure that is given.", "Spin–orbit coupling takes the ground state's density of states at the Fermi level from 0.16 to 0.07 per eV per atom."]}, "run_times": {"this_property": ["Our DFT code, r²SCAN+rVV10 single point with Bader charges, with its SCF unconverged (24 atoms, 120 k-points, spin-polarised): 16 min on 16 vCPUs (Intel Xeon).", "Our DFT code, r²SCAN+rVV10 single point with Bader charges (24 atoms, 120 k-points, spin-polarised): 16 min on 32 vCPUs (AMD EPYC).", "Together these used 13 vCPU-hours."]}}